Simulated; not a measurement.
{"formula": "MgCd3Te4", "space_group": "P-43m", "property": "point defect", "of": {"defect": "Li on Mg's site"}, "method": {"name": "DD-RSH-CAM supercell at one k-point, with the atoms held where r²SCAN+rVV10 left them after a search in PBEsol, and corrected for its size", "program": "VASP 6.6.1, with our DFT code for the band gap and the permittivities, and pydefect 0.10.1 for the correction", "known_error": "Four deep acceptors' levels were 0.4 to 1.2 eV deeper than measured."}, "notes": ["Charges from +1 to −1 were calculated, in a supercell of 48 atoms whose images lie 11.3 Å apart. There, at one mean-value k-point, away from Γ, VASP relaxed eight defect structures with PBEsol, and then, with r²SCAN+rVV10, the best at each charge that the defect held. A relaxation stops, often at its first step in the second functional, once it is predicted to gain under 4 meV more in the first or 8 meV in the second, and that gain is counted. One that runs out of steps may have up to 50 meV left. The size correction (after Kumagai and Oba) uses a static permittivity of 9.5.", "VASP then ran DD-RSH-CAM on four of the defect's structures and on the perfect cell, with the atoms held. Those are the states that were stable in r²SCAN or might become so, and the hybrid hasn't tested any other charge. The valence-band top is the perfect cell's highest level, moved by r²SCAN's step from its k-point to the true top, and the gap of 2.5 eV is DD-RSH-CAM's by our DFT code. These values leave out spin–orbit coupling, which narrows the ground state's gap by 0.26 eV. DD-RSH-CAM's share of exact exchange falls from 100% at short range to 15% at long range, which is the inverse of the crystal's electronic permittivity, and is half way between at 0.4 Å.", "This Li has no valence electron left to give once the defect's charge is −1, so at +1 the further holes are on the host's atoms, some of which may have formed a new bond. Only the nearest neighbours are listed, so longer bonds may be left out.", "The remaining notes are on the crystal's structure and ground state.", "The gap in r²SCAN+rVV10 is typically 20 to 30% too narrow, by our tests.", "With spin–orbit coupling a gap in r²SCAN+rVV10 is usually too narrow, so it needn't be nearer the real one than the gap without."], "caution": "Some of these results are doubtful; see the notes after them.", "values": {"host_band_gap_eV": 2.46, "stable_charges": [1, -1], "further_charges_may_be_stable": true, "transition_levels": [{"charges": "+1/-1", "above_valence_band_eV": 0.28, "below_conduction_band_eV": 2.18}]}, "structure": {"cell": {"a": 6.496}, "sites": [["Mg", "1a", 0, 0, 0], ["Cd", "3c", 0, 0.5, 0.5], ["Te", "4e", 0.2472, 0.2472, 0.2472]], "relaxed_in": "r²SCAN+rVV10", "starting_structure": "an ordered model of a disordered alloy, made by putting other elements into a structure from the Materials Project or the Crystallography Open Database and relaxing it with the learned potential PET-OMat"}, "ground_state": {"method": "r²SCAN+rVV10", "program": "our DFT code", "energy_above_hull_meV_per_atom": 2, "magnetic_order": "none"}, "repeats": [{"of": "the study of a defect in DD-RSH-CAM", "report": ["Our DFT code repeated one DD-RSH-CAM run for each charge that counts, on the structure that was picked from VASP's runs, with its own PAW files. Counting from the valence-band top, it has (+1/−1) at 0.28 eV (0.28 eV). VASP's values are in brackets. The gap, the step from the supercell's k-point to the true valence-band top and the permittivity weren't repeated. Our DFT code's orbitals weren't examined, so VASP's runs decide which states count."], "run_times": {"this_calculation": ["Our DFT code, DD-RSH-CAM single point, 4 runs (48 atoms, 1 k-point): from 6.8 min to 34 min (spin-polarised) on 16 vCPUs (AMD EPYC), summing to 57 min.", "pydefect, finite-size charge corrections, 2 runs: 3 s each on 4 vCPUs (AMD EPYC).", "Our DFT code, r²SCAN+rVV10 single point with band energies (8 atoms, 5×5×5 k-mesh, bands at 26 k-points): 10 s on 4 vCPUs (AMD EPYC).", "Together these used 15 vCPU-hours."]}}], "notes_on_the_results": {"notes": ["As the Fermi level rises through the gap, the defect's charge goes from +1 to −1. (+1/−1) lies 0.28 eV above the valence-band top and 2.18 eV below the conduction-band bottom. It takes more than one electron at once (negative U), and there the charge 0 lies 0.15 eV higher.", "Counting from the valence-band top, the study from r²SCAN+rVV10's energies, in HSE06's gap of 2.0 eV, has (0/−1) at 0.13 eV. That puts (0/−1) 1.87 eV below HSE06's conduction-band bottom. That study's energy at a charge of 0 isn't plain r²SCAN's, whose self-interaction tends to spread a carrier. The trapped hole's energy is taken from its orbital, as calculated in the same structure without that carrier.", "At a charge of −1, it has 4 Te at 2.71 Å, where Mg had 4 Te at 2.78 Å. At a charge of +1, it has 4 Te at 2.59 to 2.77 Å, where Mg had 4 Te at 2.78 Å, and lies 0.5 Å off the site, and 2 Te atoms have moved 0.9 Å off their sites.", "No starting structure put a second hole into the first one's distortion, so a state with two may lie lower than any here, which would deepen its level or add one."]}, "run_times": {"this_property": ["Our DFT code, r²SCAN DFPT permittivity and Born charges with their ground state (8 atoms, 54 k-points, 54-point k-mesh for the density and further k-points of its own for the field's response): 72 s on 4 vCPUs (AMD EPYC).", "Our DFT code, RPA@r²SCAN dielectric matrix at one q-point with its ground state (8 atoms, 4 k-points, 1,144 empty bands, 150 eV screening cutoff): 18 s on 16 vCPUs (AMD EPYC).", "Our DFT code, DD-RSH-CAM single point (8 atoms, 32 k-points): 18 s on 16 vCPUs (AMD EPYC).", "Our DFT code, DD-RSH-CAM's screened stand-in single point with band energies (8 atoms, 32 k-points, bands at 1 k-point): 26 s on 16 vCPUs (AMD EPYC).", "Our DFT code, r²SCAN single point, 2 runs (8 atoms): 6 s (32 k-points) and 10 s (128 k-points) on 4 vCPUs (AMD EPYC).", "Our DFT code, r²SCAN single point with band energies, 3 runs (8 atoms): from 8 s (32 k-points, bands at 8 k-points) to 9 s (32 k-points, bands at 19 k-points) on 4 vCPUs (AMD EPYC), summing to 25 s.", "Our DFT code, HSE06 single point with band energies (8 atoms, 32 k-points, bands at 1 k-point): 18 s on 16 vCPUs (AMD EPYC).", "Our DFT code, r²SCAN DFPT Γ-point phonons, permittivity and Born charges with their ground state (8 atoms, 54 k-points, 54-point k-mesh for the density and further k-points of its own for the field's response): 40 s on 16 vCPUs (AMD EPYC).", "pydefect, finite-size charge corrections, 12 runs: 2 to 3 s each on 4 vCPUs, summing to 25 s.", "Its runs, timed or not, include those on the perfect crystal, and the semilocal search for the defect's structures."]}}